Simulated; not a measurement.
{"material": "β-Al₁.₂₅Ga₀.₇₅O₃/β-Al₀.₇₅Ga₁.₂₅O₃ on β-Ga₂O₃(010)", "family": "junctions of β-Ga₂O₃'s alloys", "design": {"substrate": "beta-Ga2O3", "face": "010", "first": "beta-Al1.25Ga0.75O3", "second": "beta-Al0.75Ga1.25O3"}, "junction": "β-Al₁.₂₅Ga₀.₇₅O₃/β-Al₀.₇₅Ga₁.₂₅O₃ on β-Ga₂O₃(010)", "structure": "β-gallia", "substrate": "β-Ga₂O₃", "face": "(010)", "method": {"program": "dft", "version": "0.2.0 for most permittivities and relaxations of superlattices", "settings": "PAW at 520 eV. Each layer is relaxed in r²SCAN as a strained bulk crystal. Its band edges are those of a dielectric-dependent hybrid, which is PBE0 with its share of exact exchange set once to the inverse of the layer's electronic permittivity in r²SCAN. r²SCAN adds the shifts from a finer k-mesh and from spin–orbit coupling. The potentials at the atoms of an r²SCAN superlattice line up the two layers, whose middles are held while the interfaces relax, and the barriers are the mean of its two interfaces'."}, "check_against_measurements": {"summary": "The barrier for electrons was compared with 10 measured junctions of β-(Al,Ga)₂O₃ on β-Ga₂O₃ (Bhuiyan et al., 2020, 2021 and 2023; Wakabayashi et al., 2018), each a valence offset from photoemission plus measured gaps, with up to 52% Al, which was rounded to eighths. Its mean error was 0.07 eV in a value and 0.12 eV in a change between two junctions, but nine of the ten come from one laboratory and are uncertain by 0.15 to 0.2 eV, and four are on (100), which isn't offered here since its calculated value depends by up to 0.2 eV on where the alloy's cell is cut. The barrier for holes, on which the type of alignment rests, failed its check, and the face's effect, alloys with In or more Al, other substrates and the gaps are unchecked.", "properties": {"barrier for electrons": {"bar": "met", "least_change_taken_as_resolved": "0.2 eV"}}, "failed": {"barrier for holes": "an error in a change of 0.133 eV, against a bar of 0.06 and 0.125 for predicting no change"}}, "warnings": "An alloy is one small ordered cell, the interfaces are undoped, and the atoms don't vibrate. Whether a layer could be grown, or would relax its strain, separate or take another structure, is untested.", "definitions": "The barrier for electrons is the second layer's conduction edge less the first's, and that for holes is the first's valence edge less the second's. Of the four methods, the last is the result, and the only one that the check against measurements speaks of. The substrate only sets the lattice in the plane. Strain is positive under tension, against a lattice that in an alloy is interpolated linearly between calculated ones.", "barriers_from_the_first_layer_into_the_second_eV": {"r²SCAN": {"electrons": -0.476, "holes": 0.066}, "HSE06": {"electrons": -0.45, "holes": 0.054}, "dielectric-dependent hybrid": {"electrons": -0.517, "holes": -0.069}, "that hybrid with spin–orbit coupling": {"electrons": -0.517, "holes": -0.069}}, "calculated_alignment": "between straddling and staggered, as one barrier is under 0.1 eV", "layers": [{"material": "β-Al₁.₂₅Ga₀.₇₅O₃", "is_an_ordered_model_of_an_alloy": true, "strains_along_the_cell_vectors_in_the_plane_percent": [2.09, 2.33], "principal_strains_in_the_plane_percent": [2.06, 2.43], "strain_along_the_growth_percent": -1.56, "mean_bonds_A": {"Al–O": 1.946, "Al–O in tetrahedra": 1.797, "Ga–O in tetrahedra": 1.852}, "electronic_permittivity_r2scan": 3.28, "share_of_exact_exchange": 0.305, "orbitals_of_the_edges_r2scan": {"valence": {"O 2p": 0.98, "Al 3p": 0.006, "Ga 4p": 0.006}, "conduction": {"O 2s": 0.295, "O 2p": 0.07, "Al 3s": 0.232, "Al 3p": 0.006, "Ga 4s": 0.376, "Ga 4p": 0.022}}, "gap_eV": {"r²SCAN": 3.914, "HSE06": 5.047, "dielectric-dependent hybrid": 6.367, "that hybrid with spin–orbit coupling": 6.367}, "structure_before_relaxing_A": {"symbols": ["O", "O", "O", "O", "O", "O", "O", "O", "O", "O", "O", "O", "Al", "Al", "Al", "Al", "Al", "Ga", "Ga", "Ga"], "cell": [[5.809, 0.0, 0.0], [-2.925066, 11.899769, 0.0], [0.0, 0.0, 2.918885]], "positions": [[0.156354, 1.963462, 0.0], [2.764431, 2.05866, 0.0], [0.04208, 5.902285, 0.0], [2.841854, 5.997484, 0.0], [0.119503, 9.841109, 0.0], [2.72758, 9.936307, 0.0], [4.304387, 0.047599, 1.459442], [1.582036, 3.891225, 1.459442], [4.190113, 3.986423, 1.459442], [-1.306179, 7.913346, 1.459442], [1.301898, 8.008545, 1.459442], [-1.420453, 11.85217, 1.459442], [2.990452, 4.045922, 0.0], [-0.106518, 7.853848, 0.0], [1.356015, 1.903963, 1.459442], [1.527919, 9.995806, 1.459442], [4.354899, 1.070979, 0.0], [-1.470965, 10.82879, 0.0], [-0.008432, 4.878905, 1.459442], [2.892366, 7.020864, 1.459442]]}, "structure_after_relaxing_A": {"symbols": ["O", "O", "O", "O", "O", "O", "O", "O", "O", "O", "O", "O", "Al", "Al", "Al", "Al", "Al", "Ga", "Ga", "Ga"], "cell": [[5.809, 0.0, 0.0], [-2.925066, 11.899769, 0.0], [0.0, 0.0, 2.911936]], "positions": [[0.163925, 1.878439, 0.0], [2.797499, 2.056325, 0.0], [0.053176, 5.965688, 0.0], [2.836162, 5.921722, 0.0], [0.130848, 9.830662, 0.0], [2.664833, 9.999186, 0.0], [4.303023, 0.070143, 1.455968], [1.584389, 3.829642, 1.455968], [4.149592, 4.006646, 1.455968], [-1.25969, 7.895209, 1.455968], [1.298085, 8.052184, 1.455968], [-1.403967, 11.906521, 1.455968], [2.960225, 4.025649, 0.0], [-0.058758, 7.851049, 0.0], [1.377301, 1.873881, 1.455968], [1.480697, 10.052212, 1.455968], [4.361417, 1.082642, 0.0], [-1.487827, 10.809181, 0.0], [-0.015688, 4.853231, 1.455968], [2.904098, 7.037479, 1.455968]]}}, {"material": "β-Al₀.₇₅Ga₁.₂₅O₃", "is_an_ordered_model_of_an_alloy": true, "strains_along_the_cell_vectors_in_the_plane_percent": [1.24, 1.39], "principal_strains_in_the_plane_percent": [1.22, 1.45], "strain_along_the_growth_percent": -1.25, "mean_bonds_A": {"Al–O": 1.943, "Ga–O": 1.996, "Ga–O in tetrahedra": 1.851}, "electronic_permittivity_r2scan": 3.47, "share_of_exact_exchange": 0.288, "orbitals_of_the_edges_r2scan": {"valence": {"O 2p": 0.985, "Ga 4p": 0.005}, "conduction": {"O 2s": 0.302, "O 2p": 0.054, "Al 3s": 0.13, "Ga 4s": 0.495, "Ga 4p": 0.018}}, "gap_eV": {"r²SCAN": 3.505, "HSE06": 4.651, "dielectric-dependent hybrid": 5.781, "that hybrid with spin–orbit coupling": 5.781}, "structure_before_relaxing_A": {"symbols": ["O", "O", "O", "O", "O", "O", "O", "O", "O", "O", "O", "O", "Al", "Al", "Al", "Ga", "Ga", "Ga", "Ga", "Ga"], "cell": [[5.809, 0.0, 0.0], [-2.925066, 11.899769, 0.0], [0.0, 0.0, 2.967325]], "positions": [[0.156354, 1.963462, 0.0], [2.764431, 2.05866, 0.0], [0.04208, 5.902285, 0.0], [2.841854, 5.997484, 0.0], [0.119503, 9.841109, 0.0], [2.72758, 9.936307, 0.0], [4.304387, 0.047599, 1.483662], [1.582036, 3.891225, 1.483662], [4.190113, 3.986423, 1.483662], [-1.306179, 7.913346, 1.483662], [1.301898, 8.008545, 1.483662], [-1.420453, 11.85217, 1.483662], [2.990452, 4.045922, 0.0], [-0.106518, 7.853848, 0.0], [1.356015, 1.903963, 1.483662], [1.527919, 9.995806, 1.483662], [4.354899, 1.070979, 0.0], [-1.470965, 10.82879, 0.0], [-0.008432, 4.878905, 1.483662], [2.892366, 7.020864, 1.483662]]}, "structure_after_relaxing_A": {"symbols": ["O", "O", "O", "O", "O", "O", "O", "O", "O", "O", "O", "O", "Al", "Al", "Al", "Ga", "Ga", "Ga", "Ga", "Ga"], "cell": [[5.809, 0.0, 0.0], [-2.925066, 11.899769, 0.0], [0.0, 0.0, 2.95376]], "positions": [[0.21836, 1.962715, 0.0], [2.754704, 2.111545, -0.0], [0.033759, 5.935364, -0.0], [2.833933, 5.91884, 0.0], [0.085036, 9.783703, 0.0], [2.744145, 9.946777, -0.0], [4.305986, 0.058262, 1.47688], [1.589529, 3.864084, 1.47688], [4.138182, 4.002829, 1.47688], [-1.268801, 7.844284, 1.47688], [1.271935, 7.977441, 1.47688], [-1.406892, 11.941722, 1.47688], [2.953981, 4.054633, -0.0], [-0.094406, 7.811038, 0.0], [1.396392, 1.922382, 1.47688], [1.501408, 10.006443, 1.47688], [4.375224, 1.144055, -0.0], [-1.46109, 10.853336, -0.0], [-0.026263, 4.848927, 1.47688], [2.89422, 7.009311, 1.47688]]}}], "superlattice": {"thicknesses_A": {"β-Al₀.₇₅Ga₁.₂₅O₃": 10.3, "β-Al₁.₂₅Ga₀.₇₅O₃": 10.2}, "atoms_held": [2, 5, 9, 12, 16, 19, 22, 25, 29, 32, 36, 39, 44, 47, 50, 53, 58, 61, 64, 67, 71, 74, 78, 81, 85, 88, 93, 96, 100, 103, 107, 110, 113, 116, 121, 124, 127, 130, 135, 138], "structure_before_relaxing_A": {"symbols": ["O", "O", "O", "O", "O", "O", "O", "O", "O", "O", "O", "O", "O", "O", "O", "O", "O", "O", "O", "O", "O", "O", "O", "O", "O", "O", "O", "O", "O", "O", "O", "O", "O", "O", "O", "O", "O", "O", "O", "O", "O", "O", "Al", "Al", "Al", "Al", "Al", "Al", "Al", "Al", "Al", "Al", "Ga", "Ga", "Ga", "Ga", "Ga", "Ga", "Ga", "Ga", "Ga", "Ga", "Ga", "Ga", "Ga", "Ga", "Ga", "Ga", "Ga", "Ga", "O", "O", "O", "O", "O", "O", "O", "O", "O", "O", "O", "O", "O", "O", "O", "O", "O", "O", "O", "O", "O", "O", "O", "O", "O", "O", "O", "O", "O", "O", "O", "O", "O", "O", "O", "O", "O", "O", "O", "O", "O", "O", "Al", "Al", "Al", "Al", "Al", "Al", "Al", "Al", "Al", "Al", "Al", "Al", "Al", "Al", "Al", "Al", "Al", "Ga", "Ga", "Ga", "Ga", "Ga", "Ga", "Ga", "Ga", "Ga", "Ga", "Ga"], "cell": [[5.809, 0.0, 0.0], [-2.925066, 11.899769, 0.0], [0.0, 0.0, 20.529936]], "positions": [[0.21836, 1.962715, 0.0], [0.21836, 1.962715, 2.95376], [0.21836, 1.962715, 5.90752], [0.21836, 1.962715, 8.86128], [2.754704, 2.111545, 2.95376], [2.754704, 2.111545, 5.90752], [2.754704, 2.111545, 8.86128], [0.033759, 5.935364, 0.0], [0.033759, 5.935364, 2.95376], [0.033759, 5.935364, 5.90752], [0.033759, 5.935364, 8.86128], [2.833933, 5.91884, 2.95376], [2.833933, 5.91884, 5.90752], [2.833933, 5.91884, 8.86128], [0.085036, 9.783703, 0.0], [0.085036, 9.783703, 2.95376], [0.085036, 9.783703, 5.90752], [0.085036, 9.783703, 8.86128], [2.744145, 9.946777, 2.95376], [2.744145, 9.946777, 5.90752], [2.744145, 9.946777, 8.86128], [4.305986, 0.058262, 1.47688], [4.305986, 0.058262, 4.43064], [4.305986, 0.058262, 7.3844], [1.589529, 3.864084, 1.47688], [1.589529, 3.864084, 4.43064], [1.589529, 3.864084, 7.3844], [1.589529, 3.864084, 10.33816], [4.138182, 4.002829, 1.47688], [4.138182, 4.002829, 4.43064], [4.138182, 4.002829, 7.3844], [-1.268801, 7.844284, 1.47688], [-1.268801, 7.844284, 4.43064], [-1.268801, 7.844284, 7.3844], [-1.268801, 7.844284, 10.33816], [1.271935, 7.977441, 1.47688], [1.271935, 7.977441, 4.43064], [1.271935, 7.977441, 7.3844], [1.518174, 0.041953, 1.47688], [1.518174, 0.041953, 4.43064], [1.518174, 0.041953, 7.3844], [1.518174, 0.041953, 10.33816], [2.953981, 4.054633, 0.0], [2.953981, 4.054633, 2.95376], [2.953981, 4.054633, 5.90752], [2.953981, 4.054633, 8.86128], [-0.094406, 7.811038, 2.95376], [-0.094406, 7.811038, 5.90752], [-0.094406, 7.811038, 8.86128], [1.396392, 1.922382, 1.47688], [1.396392, 1.922382, 4.43064], [1.396392, 1.922382, 7.3844], [1.501408, 10.006443, 1.47688], [1.501408, 10.006443, 4.43064], [1.501408, 10.006443, 7.3844], [1.501408, 10.006443, 10.33816], [4.375224, 1.144055, 0.0], [4.375224, 1.144055, 2.95376], [4.375224, 1.144055, 5.90752], [4.375224, 1.144055, 8.86128], [-1.46109, 10.853336, 2.95376], [-1.46109, 10.853336, 5.90752], [-1.46109, 10.853336, 8.86128], [-0.026263, 4.848927, 1.47688], [-0.026263, 4.848927, 4.43064], [-0.026263, 4.848927, 7.3844], [2.89422, 7.009311, 1.47688], [2.89422, 7.009311, 4.43064], [2.89422, 7.009311, 7.3844], [2.89422, 7.009311, 10.33816], [0.163925, 1.878439, 11.794128], [0.163925, 1.878439, 14.706064], [0.163925, 1.878439, 17.618], [2.797499, 2.056325, 11.794128], [2.797499, 2.056325, 14.706064], [2.797499, 2.056325, 17.618], [2.797499, 2.056325, 0.0], [0.053176, 5.965688, 11.794128], [0.053176, 5.965688, 14.706064], [0.053176, 5.965688, 17.618], [2.836162, 5.921722, 11.794128], [2.836162, 5.921722, 14.706064], [2.836162, 5.921722, 17.618], [2.836162, 5.921722, 0.0], [0.130848, 9.830662, 11.794128], [0.130848, 9.830662, 14.706064], [0.130848, 9.830662, 17.618], [2.664833, 9.999186, 11.794128], [2.664833, 9.999186, 14.706064], [2.664833, 9.999186, 17.618], [2.664833, 9.999186, 0.0], [4.303023, 0.070143, 10.33816], [4.303023, 0.070143, 13.250096], [4.303023, 0.070143, 16.162032], [4.303023, 0.070143, 19.073968], [1.584389, 3.829642, 13.250096], [1.584389, 3.829642, 16.162032], [1.584389, 3.829642, 19.073968], [4.149592, 4.006646, 10.33816], [4.149592, 4.006646, 13.250096], [4.149592, 4.006646, 16.162032], [4.149592, 4.006646, 19.073968], [-1.25969, 7.895209, 13.250096], [-1.25969, 7.895209, 16.162032], [-1.25969, 7.895209, 19.073968], [1.298085, 8.052184, 10.33816], [1.298085, 8.052184, 13.250096], [1.298085, 8.052184, 16.162032], [1.298085, 8.052184, 19.073968], [1.521099, 0.006752, 13.250096], [1.521099, 0.006752, 16.162032], [1.521099, 0.006752, 19.073968], [2.960225, 4.025649, 11.794128], [2.960225, 4.025649, 14.706064], [2.960225, 4.025649, 17.618], [-0.058758, 7.851049, 11.794128], [-0.058758, 7.851049, 14.706064], [-0.058758, 7.851049, 17.618], [-0.058758, 7.851049, 0.0], [1.377301, 1.873881, 10.33816], [1.377301, 1.873881, 13.250096], [1.377301, 1.873881, 16.162032], [1.377301, 1.873881, 19.073968], [1.480697, 10.052212, 13.250096], [1.480697, 10.052212, 16.162032], [1.480697, 10.052212, 19.073968], [4.361417, 1.082642, 11.794128], [4.361417, 1.082642, 14.706064], [4.361417, 1.082642, 17.618], [-1.487827, 10.809181, 11.794128], [-1.487827, 10.809181, 14.706064], [-1.487827, 10.809181, 17.618], [-1.487827, 10.809181, 0.0], [-0.015688, 4.853231, 10.33816], [-0.015688, 4.853231, 13.250096], [-0.015688, 4.853231, 16.162032], [-0.015688, 4.853231, 19.073968], [2.904098, 7.037479, 13.250096], [2.904098, 7.037479, 16.162032], [2.904098, 7.037479, 19.073968]]}, "structure_after_relaxing_A": {"symbols": ["O", "O", "O", "O", "O", "O", "O", "O", "O", "O", "O", "O", "O", "O", "O", "O", "O", "O", "O", "O", "O", "O", "O", "O", "O", "O", "O", "O", "O", "O", "O", "O", "O", "O", "O", "O", "O", "O", "O", "O", "O", "O", "Al", "Al", "Al", "Al", "Al", "Al", "Al", "Al", "Al", "Al", "Ga", "Ga", "Ga", "Ga", "Ga", "Ga", "Ga", "Ga", "Ga", "Ga", "Ga", "Ga", "Ga", "Ga", "Ga", "Ga", "Ga", "Ga", "O", "O", "O", "O", "O", "O", "O", "O", "O", "O", "O", "O", "O", "O", "O", "O", "O", "O", "O", "O", "O", "O", "O", "O", "O", "O", "O", "O", "O", "O", "O", "O", "O", "O", "O", "O", "O", "O", "O", "O", "O", "O", "Al", "Al", "Al", "Al", "Al", "Al", "Al", "Al", "Al", "Al", "Al", "Al", "Al", "Al", "Al", "Al", "Al", "Ga", "Ga", "Ga", "Ga", "Ga", "Ga", "Ga", "Ga", "Ga", "Ga", "Ga"], "cell": [[5.809, 0.0, 0.0], [-2.925066, 11.899769, 0.0], [0.0, 0.0, 20.529936]], "positions": [[0.209765, 1.94577, 0.011968], [0.217912, 1.960054, 2.956025], [0.21836, 1.962715, 5.90752], [0.219196, 1.956748, 8.855922], [2.753523, 2.10924, 2.956646], [2.754704, 2.111545, 5.90752], [2.752795, 2.107711, 8.851107], [0.04306, 5.951587, 0.016529], [0.034447, 5.942455, 2.957864], [0.033759, 5.935364, 5.90752], [0.036589, 5.941539, 8.852182], [2.834206, 5.920802, 2.955414], [2.833933, 5.91884, 5.90752], [2.834322, 5.918204, 8.853325], [0.108872, 9.806658, -0.036494], [0.088574, 9.783758, 2.953708], [0.085036, 9.783703, 5.90752], [0.091636, 9.792188, 8.860119], [2.744226, 9.942879, 2.948191], [2.744145, 9.946777, 5.90752], [2.739429, 9.956673, 8.866958], [4.302575, 0.054173, 1.475623], [4.305986, 0.058262, 4.43064], [4.306989, 0.061191, 7.391094], [1.589023, 3.862949, 1.480663], [1.589529, 3.864084, 4.43064], [1.589997, 3.865328, 7.383017], [1.587744, 3.848439, 10.338721], [4.140592, 4.007707, 1.488711], [4.138182, 4.002829, 4.43064], [4.139744, 4.002281, 7.378145], [-1.266554, 7.866702, 1.478774], [-1.268801, 7.844284, 4.43064], [-1.2689, 7.851119, 7.382548], [-1.266524, 7.868717, 10.326997], [1.277501, 7.988668, 1.477571], [1.271935, 7.977441, 4.43064], [1.273378, 7.980774, 7.381547], [1.512963, 0.027506, 1.484269], [1.518174, 0.041953, 4.43064], [1.519445, 0.042176, 7.377343], [1.520313, 0.024508, 10.320867], [2.95524, 4.048948, 0.019494], [2.953627, 4.053355, 2.958097], [2.953981, 4.054633, 5.90752], [2.95506, 4.049058, 8.849787], [-0.090982, 7.818601, 2.95803], [-0.094406, 7.811038, 5.90752], [-0.08599, 7.819216, 8.85424], [1.394031, 1.911381, 1.479515], [1.396392, 1.922382, 4.43064], [1.396903, 1.920745, 7.383683], [1.508396, 10.012766, 1.463661], [1.501408, 10.006443, 4.43064], [1.50098, 10.011998, 7.384429], [1.503078, 10.033888, 10.345567], [4.368359, 1.115944, -0.019085], [4.374441, 1.142975, 2.950115], [4.375224, 1.144055, 5.90752], [4.37386, 1.142259, 8.875481], [-1.459432, 10.846841, 2.961943], [-1.46109, 10.853336, 5.90752], [-1.459726, 10.848012, 8.845153], [-0.023756, 4.852457, 1.485411], [-0.026263, 4.848927, 4.43064], [-0.026059, 4.84782, 7.380627], [2.90119, 7.016184, 1.484934], [2.89422, 7.009311, 4.43064], [2.895423, 7.012015, 7.380037], [2.90084, 7.01639, 10.322346], [0.172028, 1.897987, 11.792373], [0.163925, 1.878439, 14.706064], [0.163493, 1.886845, 17.619592], [2.798956, 2.069773, 11.786883], [2.797499, 2.056325, 14.706064], [2.799694, 2.061926, 17.62392], [2.754101, 2.100856, 0.016885], [0.044629, 5.950865, 11.786946], [0.053176, 5.965688, 14.706064], [0.050806, 5.960208, 17.620566], [2.837068, 5.917351, 11.790524], [2.836162, 5.921722, 14.706064], [2.837615, 5.923028, 17.619446], [2.83475, 5.924203, 0.012272], [0.11023, 9.810718, 11.837082], [0.130848, 9.830662, 14.706064], [0.127212, 9.824688, 17.612801], [2.705805, 9.974577, 11.855614], [2.664833, 9.999186, 14.706064], [2.672862, 9.987767, 17.605232], [2.705436, 9.975711, -0.056707], [4.309057, 0.092495, 10.383297], [4.305792, 0.07565, 13.251971], [4.303023, 0.070143, 16.162032], [4.302186, 0.034609, 19.019203], [1.585528, 3.831398, 13.254096], [1.584389, 3.829642, 16.162032], [1.586532, 3.846878, 19.06578], [4.143496, 4.003403, 10.315219], [4.14934, 4.000856, 13.245801], [4.149592, 4.006646, 16.162032], [4.14512, 4.005606, 19.087383], [-1.26017, 7.8776, 13.252956], [-1.25969, 7.895209, 16.162032], [-1.259629, 7.872807, 19.075732], [1.278047, 7.991136, 10.326827], [1.294545, 8.041756, 13.252435], [1.298085, 8.052184, 16.162032], [1.294718, 8.039946, 19.073764], [1.527117, 0.020231, 13.252784], [1.521099, 0.006752, 16.162032], [1.521333, 0.027843, 19.082386], [2.959468, 4.03538, 11.785038], [2.960225, 4.025649, 14.706064], [2.959199, 4.035543, 17.62234], [-0.072988, 7.831898, 11.791992], [-0.058758, 7.851049, 14.706064], [-0.063505, 7.843602, 17.618188], [-0.077527, 7.830822, 0.01043], [1.389574, 1.903063, 10.338466], [1.380082, 1.883685, 13.254439], [1.377301, 1.873881, 16.162032], [1.387022, 1.897079, 19.06695], [1.477973, 10.044923, 13.264612], [1.480697, 10.052212, 16.162032], [1.481308, 10.027149, 19.054292], [4.368263, 1.113401, 11.817296], [4.361417, 1.082642, 14.706064], [4.362895, 1.090129, 17.60397], [-1.473935, 10.830957, 11.790068], [-1.487827, 10.809181, 14.706064], [-1.487357, 10.815683, 17.628438], [-1.47182, 10.832165, 0.014058], [-0.021245, 4.849127, 10.321819], [-0.017029, 4.851934, 13.250112], [-0.015688, 4.853231, 16.162032], [-0.020464, 4.852893, 19.081657], [2.900237, 7.035083, 13.24771], [2.904098, 7.037479, 16.162032], [2.900248, 7.034153, 19.080041]]}}, "run_times": ["r²SCAN relaxation of a strained layer in the DFT code, 2 runs (20 atoms): 41 to 55 s each on 16 vCPUs (AMD EPYC).", "r²SCAN bands and permittivity of a strained layer in the DFT code, 2 runs (20 atoms): 255 to 262 s each on 16 vCPUs (AMD EPYC).", "r²SCAN, HSE06, dielectric-dependent hybrid and spin–orbit levels of a strained layer in the DFT code, 2 runs (20 atoms): 74 to 111 s each on 16 vCPUs (AMD EPYC, Intel Xeon).", "r²SCAN relaxation of the superlattice (140 atoms): 217 s on 16 vCPUs (AMD EPYC)."]}